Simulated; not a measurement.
{"formula": "Na2Mn(SO4)2·2H2O", "space_group": "P2_1/c", "property": "magnetic ordering temperature, exchange couplings and magnons", "method": {"name": "r²SCAN+U (U = 1.7 eV on Mn) fit to collinear orders' energies, with a classical Monte Carlo", "program": "The DFT code and UppASD 6.0.2", "known_error": "On oxides and fluorides with a U it was mostly too low, and came within a quarter of the measured ordering temperature for 7 of 9 in our first test but only 1 of 11 in a second, where it gave 0.1 to 2 times the measured one, and it was far too high for a ferromagnetic iodide."}, "notes": ["These values belong to the calculated collinear order, which may well not be the real one, and another order would have others.", "The couplings are from the energies of collinear orders, with the relaxed crystal held. 13 runs were made, in cells of up to 76 atoms. The k-meshes have 12 to 24 points.", "The model leaves out anisotropy, which can hold a collinear order against a small gain.", "The Curie–Weiss temperature is much rougher than an ordering temperature, and can have the wrong sign where couplings compete.", "A coupling's neighbours are the number of such pairs that an atom of its first site has, on average.", "With the same couplings, quantum spins S would have mean-field and Curie–Weiss temperatures (S + 1)/S times as large as these classical ones.", "With a U the couplings and magnons may still be too strong. Classical spins order too low, which can hide that in the temperature.", "The remaining notes are on the crystal's structure and ground state.", "In our tests on oxides of divalent Mn or Ni, the gap in r²SCAN with a U was mostly too narrow, by up to 1.8 eV.", "r²SCAN+U can choose the wrong magnetic order, or give one to a crystal that really has none."], "caution": "Some of these results are doubtful; see the notes after them.", "structure": {"cell": {"a": 5.768, "b": 12.93, "c": 5.507, "beta": 106.35}, "sites": [["Na", "4e", 0.421, 0.119, 0.7438], ["Mn", "2a", 0, 0, 0], ["H", "4e", 0.0924, 0.2071, -0.0041], ["H", "4e", 0.3195, 0.1571, 0.1842], ["S", "4e", 0.2302, 0.6177, 0.074], ["O", "4e", 0.006, 0.1685, 0.4848], ["O", "4e", 0.1906, 0.1436, 0.0269], ["O", "4e", 0.2368, 0.5421, 0.8702], ["O", "4e", 0.2776, 0.5596, 0.318], ["O", "4e", 0.4277, 0.693, 0.0912]], "relaxed_in": "r²SCAN+U (U = 1.7 eV on Mn)", "starting_structure": "a measured one from the Crystallography Open Database"}, "values": {"neel_temperature_K": null, "mean_field_temperature_K": 7.0, "curie_weiss_temperature_K": -7.1, "model_keeps_the_order": false, "magnon_bandwidth_meV": null, "mean_spins_with_what_they_induce_μB": {"Mn": 5.0}, "chief_couplings": [{"pair": "Mn–Mn", "distance_Å": 5.51, "neighbours": 2, "spins": "opposed", "J_meV": -0.9}, {"pair": "Mn–Mn", "distance_Å": 5.77, "neighbours": 2, "spins": "parallel", "J_meV": 0.0}, {"pair": "Mn–Mn", "distance_Å": 6.76, "neighbours": 2, "spins": "opposed", "J_meV": 0.0}, {"pair": "Mn–Mn", "distance_Å": 7.03, "neighbours": 4, "spins": "half opposed", "J_meV": -0.01}, {"pair": "Mn–Mn", "distance_Å": 8.58, "neighbours": 4, "spins": "half opposed", "J_meV": 0.0}]}, "ground_state": {"method": "r²SCAN+U", "program": "dft", "energy_above_hull_meV_per_atom": 0, "magnetic_order": "antiferromagnetic"}, "notes_on_the_results": {"notes": ["They are fitted to E = −Σ J e·e over pairs of unit vectors, so a positive J favours parallel spins. There are 5 couplings, out to 8.6 Å, which take in those of longer bonds. The fit misses the energies by 0.00 meV per spin, where those energies span 1.8 meV per spin.", "All of one atom's couplings add up to: Mn +1.81 meV. In such a sum each counts as positive where it favours this order. In the model, parallel spins lie 1.8 meV per spin above this order, with the structure held.", "Cooled in UppASD, the model ends in a spiral or canted state, under 0.01 meV per spin below this order. That gain is 0.2% of the cooled state's energy. In that state the Mn–Mn pairs at 7.03 Å that are opposed in this order have a mean cosine of −0.01, and the Mn–Mn pairs at 7.03 Å that are parallel in this order have a mean cosine of +0.01.", "In a classical Monte Carlo (UppASD) the cooled state orders at 0.81 K, against 7.0 K in mean field. Since that state isn't the collinear order that was calculated, only the mean-field figure, which is nearly the same for both, is given as a value. Its couplings of over a twentieth of the strongest join the spins only into chains. The Monte Carlo's figure then rests on what little holds the order together, and on the shape of the sample that was simulated, so it isn't given as a value. Whether and where the real crystal orders would also depend on quantum fluctuations and on the anisotropy, which is left out."]}, "run_times": {"this_property": ["r²SCAN+U single point, 13 runs (spin-polarised): from 13 s (38 atoms, 24 k-points) to 41 s (76 atoms, 12 k-points) on 16 vCPUs (AMD EPYC), summing to 5.1 min.", "UppASD, classical Heisenberg Monte Carlo temperature scan with the model's ground state (4 spins and 28 couplings per cell, supercells of some thousands of spins): 26 s on 16 vCPUs (AMD EPYC).", "Together these used 89 vCPU-minutes."]}}